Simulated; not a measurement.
{"property": "how strain changes a point defect's energies", "host": "θ-phase CuAl2", "formula": "CuAl2", "defect": "vanadium on a site of Cu", "symbol": "V_Cu", "method": "Plane-wave PAW DFT, in a supercell of 96 sites with 6×6×6 k-points, Methfessel–Paxton smearing of 0.2 eV and the defect's own symmetry, at 0 K and without vibrations, dispersion or spin–orbit coupling. It started on that site and was rattled and relaxed, and no other site was searched. PBEsol relaxed the atoms to 0.005 eV/Å without strain, and to 0.01 at each strain of the series. r²SCAN and RPBE each moved the atoms again, without strain. Each method has its own lattice and elastic constants, and its cutoff's middle is 390 eV in PBEsol, 450 eV in r²SCAN and 390 eV in RPBE. Each relaxed cell was searched for lower electronic states of that symmetry. A strained one starts from the unstrained structure and magnetic order, so another form may come lower under strain. Dipoles come from the stress less the perfect supercell's, averaged over the defect's own symmetry.", "known_error": "On about 4×4×4 k-points the main method (PBEsol, or RPBE in Fe, Co and Ni) missed 63 measured volumes of solutes and vacancies in elemental metals by just over 25% of their mean size on average, with every clear sign right, which narrowly fails a mark that was set beforehand. It was worst in iron and for both vacancies that were checked, whose contractions came out about twice the measured ones. No compound was checked. The series' departures from straight lines depend on the k-mesh, and are unsure.", "definitions": "Strain and stress are positive in tension. The conventional cell's a lies along x and its b in the plane of x and y, and tensors are listed as xx, yy, zz, yz, xz and xy. The elastic dipole is minus the formation energy's slope in the strain, with the atoms' chemical potentials fixed. The relaxation volume is that energy's slope in the pressure, where 1 Å³ is 6.24 meV/GPa. It's the crystal's change of volume at a fixed number of sites. An atom's listed neighbours are only its nearest, and may leave out bonds that are over about a tenth longer. Under biaxial strain the crystal is a film on the named plane with a free face, and under uniaxial stress a bar along the named direction with free sides, both by linear elasticity.", "notes": ["In this host the slopes under biaxial strain or uniaxial stress may depend on the k-mesh. In three of eight repeats on a finer k-mesh in non-cubic metals, a single defect's slope under biaxial strain or uniaxial stress moved by 12 to 17%, while its volume held."], "host_crystal": {"space_group": "I4/mcm", "a_b_c_Å": {"PBEsol": [5.999, 5.999, 4.818], "r²SCAN": [6.001, 6.001, 4.8], "RPBE": [6.107, 6.107, 4.913]}, "volume_per_atom_Å3": {"PBEsol": 14.45, "r²SCAN": 14.4, "RPBE": 15.27}, "bulk_modulus_GPa": {"PBEsol": 109, "r²SCAN": 114, "RPBE": 94}, "elastic_constants_in_PBEsol_GPa": {"C11": 186, "C12": 78, "C13": 65, "C33": 194, "C44": 33, "C66": 54}}, "structure_in_PBEsol": {"point_group_within_0.04_Å": "422", "in_words": "One V has 2 Cu at 2.43 Å and 8 Al at 2.58 Å, and lies on a site of Cu, which in the perfect crystal has 10 neighbours at a mean 2.53 Å.", "nearest_atoms_Å": ["V 0.00 0.00 0.00", "Cu 0.00 0.00 2.43", "Cu 0.00 0.00 -2.43", "Al 2.07 -0.97 1.19", "Al 2.07 0.97 -1.19", "Al 0.97 2.07 1.19", "Al -2.07 0.97 1.19", "Al -0.97 -2.07 1.19", "Al 0.97 -2.07 -1.19", "Al -0.97 2.07 -1.19", "Al -2.07 -0.97 -1.19"]}, "change_in_the_cell's_moment_μB": {"PBEsol": 0.0, "r²SCAN": 1.7, "RPBE": 1.0}, "guest's_moment_μB": {"PBEsol": 0.0, "r²SCAN": 1.5, "RPBE": 0.8}, "Bader_charges_and_volumes_in_PBEsol": "V -0.42 e and 15.5 Å³; the perfect host's Al +0.90 e and 11.9 Å³; the perfect host's Cu -1.81 e and 19.5 Å³", "elastic_dipole_eV": {"PBEsol": [4.0, 4.0, 2.4, 0.0, 0.0, 0.0], "r²SCAN": [5.4, 5.4, 3.5, 0.0, 0.0, 0.0], "RPBE": [3.9, 3.9, 1.8, 0.0, 0.0, 0.0]}, "relaxation_volume_Å3": {"PBEsol": 5.1, "r²SCAN": 6.7, "RPBE": 5.4}, "slopes_of_the_formation_energy": {"meV_per_%_of_biaxial_strain": {"(0 0 1)": {"PBEsol": -64, "r²SCAN": -85, "RPBE": -65}}, "meV_per_%_of_strain_under_uniaxial_stress": {"[1 0 0]": {"PBEsol": -21, "r²SCAN": -27, "RPBE": -21}}}, "agreement_of_the_methods": "Each of the defect's volumes and slopes has 3 methods. Of the 3 that aren't close to zero, they agree on every sign, and their range is a median 24% of the largest size.", "series_in_PBEsol": {"hydrostatic_pressure": {"volume_change_%": [-1.5, 0.0, 1.5], "pressure_GPa": [1.69, 0.0, -1.58], "defect": {"change_in_formation_energy_meV": [53, 0, -51], "mean_distance_from_V_to_its_2_nearest_Cu_Å": [2.414, 2.427, 2.44]}}, "biaxial_strain_on_(0 0 1)": {"strain_%": [-2.0, -1.0, 0.0, 1.0, 2.0], "stress_GPa": [-4.53, -2.26, 0.0, 2.13, 4.16], "volume_change_per_unit_strain": 1.33, "defect": {"change_in_formation_energy_meV": [152, 70, 0, -64, -137], "mean_distance_from_V_to_its_2_nearest_Cu_Å": [2.462, 2.445, 2.427, 2.408, 2.392]}}, "uniaxial_stress_along_[1 0 0]": {"strain_%": [-1.0, 0.0, 1.0], "stress_GPa": [-1.43, 0.0, 1.45], "volume_change_per_unit_strain": 0.44, "defect": {"change_in_formation_energy_meV": [22, 0, -21], "mean_distance_from_V_to_its_2_nearest_Cu_Å": [2.433, 2.427, 2.421]}}}, "run_times": ["PBEsol relaxation, in the DFT code (96 atoms): 62 s on 32 vCPUs (AMD EPYC).", "PBEsol relaxation and search for lower states of the perfect supercell, in the DFT code (96 atoms): 37 s on 32 vCPUs (AMD EPYC).", "PBEsol relaxation and search for lower states, in the DFT code (96 atoms): 736 s on 32 vCPUs (Intel Xeon).", "PBEsol relaxations and searches for lower states under strain of the perfect supercell, in the DFT code, 3 runs (96 atoms): 70 to 139 s each on 32 vCPUs (AMD EPYC).", "PBEsol relaxations and searches for lower states under strain, in the DFT code, 3 runs (96 atoms): 983 to 2,933 s each on 32 vCPUs (AMD EPYC, Intel Xeon).", "r²SCAN relaxation and search for lower states of the perfect supercell, in the DFT code (96 atoms): 51 s on 32 vCPUs (AMD EPYC).", "r²SCAN relaxation and search for lower states, in the DFT code (96 atoms): 531 s on 32 vCPUs (Intel Xeon).", "RPBE relaxation and search for lower states of the perfect supercell, in the DFT code (96 atoms): 33 s on 32 vCPUs (AMD EPYC).", "RPBE relaxation and search for lower states, in the DFT code (96 atoms): 322 s on 32 vCPUs (Intel Xeon)."]}